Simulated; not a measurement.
{"formula": "Ca3W2Si3O12", "space_group": "Ia-3d", "property": "orbital make-up of the electronic states", "method": {"name": "r²SCAN+U (U = 3 eV on W), with Löwdin's projections of the states", "program": "our DFT code", "known_error": "In our tests on eleven compounds of Cr to Ni, VASP's U, which acts on other orbitals than our DFT code's, gave the d states 1 to 9 points more of the valence edge, in one made the lowest empty state another band's, and moved the d states' centre up by up to 0.4 eV and the anion's p down by up to 0.6 in the five where those were compared, while another choice of orbitals often changes a share by 10 to 60% of itself."}, "notes": ["Our DFT code projects the states on free atoms' orbitals, made orthogonal by Löwdin's method, and our own script averages over energy, so counts and shares are approximate.", "A shell's centre is the mean energy of the middle 80% of its filled states, over all its element's atoms, and its marks are the means around their 10% and 90% points. Its count includes its share of the bonds, so a formally empty shell has one too.", "What a shell has below the lowest energy that is counted, as in the 2s bands of N, O and F, is left out, so its count can be short.", "Energies are from the valence-band top, and states are counted down to −12 eV. A shell may have gaps between its marks, so its centre is a mean and needn't be a level. Weight in a distant band can pull a mark far out, and the centre too.", "The U lowers the filled states of the shell that it acts on and raises the empty ones, so these figures depend on its size.", "The shares of the highest filled and the lowest empty state are means over any states that are degenerate with them. Those within 0.3 eV can differ, since a flatter band nearby can outweigh that state.", "The empty d shell of Ca is projected on for the shares, and not for the counts.", "The d shell of Ca is wide enough to take in part of the neighbours' states, so its weight in the filled states can be too high.", "These states are calculated without spin–orbit coupling, which would split W 5d.", "The remaining notes are on the crystal's structure and ground state.", "The gap in r²SCAN+U may be too narrow, but a U on Mo or W can also open a gap in a crystal that is really a metal.", "The magnetic orders were compared without spin–orbit coupling, which is strong on W, and can change which is lowest.", "r²SCAN+U can choose the wrong magnetic order, or give one to a crystal that really has none."], "caution": "Some of these results are doubtful; see the notes after them.", "structure": {"cell": {"a": 12.303}, "sites": [["Ca", "24c", 0.125, 0, 0.25], ["W", "16a", 0, 0, 0], ["Si", "24d", 0.375, 0, 0.25], ["O", "96h", 0.0412, 0.0517, 0.66]], "relaxed_in": "r²SCAN+U (U = 3 eV on W)", "starting_structure": "a calculated one from the Alexandria database"}, "values": {"filled_shells": {"W 5d": {"electrons_per_atom": 4.0, "centre_eV": -2.84, "lower_mark_eV": -7.0, "upper_mark_eV": -0.1}, "Si 3p": {"electrons_per_atom": 0.9, "centre_eV": -6.33, "lower_mark_eV": -7.2, "upper_mark_eV": -4.0}, "O 2p": {"electrons_per_atom": 5.2, "centre_eV": -4.73, "lower_mark_eV": -7.4, "upper_mark_eV": -2.9}}, "shares_within_0.3_eV_of_the_valence_band_top_percent": {"W 5d": 63, "O 2p": 33, "Si 3p": 1, "Ca 3d": 1, "the rest": 2}, "shares_within_0.3_eV_of_the_conduction_band_bottom_percent": {"Ca 3d": 39, "W 5d": 16, "O 2p": 5, "the rest": 40}, "shares_of_the_highest_filled_state_percent": {"W 5d": 60, "O 2p": 36, "Si 3p": 1, "Ca 3d": 1, "the rest": 1}, "shares_of_the_lowest_empty_state_percent": {"Ca 3d": 32, "W 5d": 14, "O 2p": 3, "the rest": 52}}, "ground_state": {"method": "r²SCAN+U", "program": "our DFT code", "energy_above_hull_meV_per_atom": 51, "magnetic_order": "antiferromagnetic"}, "notes_on_the_results": {"notes": ["The rest of the states lies in shells that aren't named, such as most elements' outer s, or in no orbital, as between the atoms. At the conduction-band bottom it is so large that the named shells are a poor description. Most metals' empty p shells aren't projected on, so their neighbours' counts and shares take in part of that weight.", "The remaining notes are on the crystal's structure and ground state.", "The lowest calculated mixture of competing phases rests on the fitted energy of W, with which that metal's compounds are usually off by 0.1 eV for each of its atoms, and seldom by over 0.3. Alloys and other metal-rich compounds of W are left out in r²SCAN+U, and one of them might lower the mixture."]}, "run_times": {"this_property": ["Our DFT code, r²SCAN+U single point with density of states, 2 runs (80 atoms, 3×3×3 k-mesh, 7×7×7 k-mesh for the density of states, spin-polarised): 5.8 to 8.4 min each on 16 vCPUs (Intel Xeon).", "Of these, the runs added for the analysis of the shells (methods run: r²SCAN+U) used 2.2 vCPU-hours.", "Of these, the runs added for the analysis of the band edges (methods run: r²SCAN+U) used 93 vCPU-minutes.", "A calculation may also rest on runs that weren't added for it."]}}